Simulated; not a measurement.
{"formula": "Ca2MgSi2O7", "space_group": "P-42_1m", "property": "relaxed structure and ground state", "method": {"name": "optB86b-vdW", "program": "VASP 6.6.1", "in_general": "The crystal is relaxed with density functional theory in VASP, a plane-wave PAW code, using optB86b-vdW, a nonlocal van der Waals functional, with spin. DFT starts from a learned potential's guess (PET-MAD or PET-OMat) where that lies near the starting structure, and from the starting structure too where the guess goes far. A few collinear magnetic orders are tried wherever a moment survives, and the relaxation keeps the starting symmetry unless such an order lowers it. All this is at 0 K, for perfectly ordered crystals, without zero-point energy, spin–orbit coupling or a Hubbard U. VASP gives the energies, forces and stresses, and our own optimiser moves the atoms and the cell, with the stress corrected for the finite cutoff."}, "structure": {"cell": {"a": 7.835, "c": 4.994}, "sites": [["Ca", "4e", 0.1679, 0.6679, 0.4955], ["Mg", "2a", 0, 0, 0], ["Si", "4e", 0.3586, 0.8586, 0.0694], ["O", "2c", 0, 0.5, 0.8106], ["O", "4e", 0.3582, 0.8582, 0.7464], ["O", "8f", 0.0821, 0.1836, 0.7779]], "relaxed_in": "optB86b-vdW", "starting_structure": "a calculated one from the Materials Project", "before_relaxation": {"space_group": "P-42_1m", "cell": {"a": 7.908, "c": 5.053}, "sites": [["Ca", "4e", 0.1699, 0.6699, 0.4973], ["Mg", "2a", 0, 0, 0], ["Si", "4e", 0.3591, 0.8591, 0.0693], ["O", "2c", 0, 0.5, 0.8135], ["O", "4e", 0.3573, 0.8573, 0.7495], ["O", "8f", 0.082, 0.1848, 0.7809]]}}, "values": {"volume_Å3_per_atom": 12.77, "density_g_per_cm3": 2.95, "formation_energy_eV_per_atom": -3.129, "band_gap_eV": 4.58, "least_direct_gap_eV": 5.03, "magnetic_order": "none"}, "notes_on_the_results": {"notes": ["Relaxed Ca₂MgSi₂O₇: space group P-42_1m, 24 atoms in the primitive cell, 12.77 Å³ per atom, 2.95 g/cm³", "Neighbours: Ca has 8 O at 2.39 to 2.72 Å. Mg has 4 O at 1.93 Å [MgO₄ tetrahedron]. Si has 4 O (1 at 1.61, 2 at 1.64 and 1 at 1.68 Å) [SiO₄ tetrahedron, angles 101 to 118°]. O1 has 2 Si at 1.68 Å (138° apart) and 2 Ca at 2.44 Å. O2 has 1 Si at 1.61 Å and 3 Ca (1 at 2.45 and 2 at 2.72 Å). O3 has 1 Si at 1.64 Å, 1 Mg at 1.93 Å and 2 Ca at 2.39 and 2.68 Å. The shortest Ca–Si distance is 3.00 Å, Mg–Si 3.04 Å, Si–Si 3.13 Å, Ca–Ca 3.72 Å and Ca–Mg 3.82 Å.", "Formation energy: −3.129 eV per atom, from fcc Ca (space group Fm-3m), hcp Mg (space group P6_3/mmc), Si (space group Fd-3m) and O₂ molecules.", "Magnetism: no moments survive from a start with parallel spins.", "Band gap (optB86b-vdW): 4.58 eV, indirect, from Z to Γ. The least direct gap is 5.03 eV, at Γ."]}, "run_times": {"this_calculation": ["The learned potential PET-MAD, first guess at the structure, which DFT may not use (24 atoms): 12 s on 4 vCPUs (Intel Xeon).", "VASP, optB86b-vdW single point, 2 runs (24 atoms): 67 s (16 k-points, spin-polarised, light settings) and 84 s (72 k-points) on 32 vCPUs (Intel Xeon).", "The learned potential PET-OMat, finite-difference Hessian to precondition DFT's relaxation (24 atoms): 18 s on 4 vCPUs (Intel Xeon).", "VASP, optB86b-vdW relaxation (24 atoms, 16 k-points, 3 steps): 3.4 min on 32 vCPUs (Intel Xeon).", "VASP, optB86b-vdW single point with band energies (24 atoms, 45 k-points, bands at 51 k-points): 2.2 min on 32 vCPUs (Intel Xeon).", "Together these used 4.4 vCPU-hours."]}}